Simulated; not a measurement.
{"formula": "Li3Mg2NpO6", "space_group": "C2/m", "property": "relaxed structure and formation energy", "method": {"name": "r²SCAN", "program": "dft", "known_error": "On compounds of Pa to Cm in our tests, with or without rVV10, it missed over 50 measured formation enthalpies by 0.07 to 0.08 eV per atom and 147 volumes by 2.2% on average."}, "notes": ["A learned potential took the relaxation's first steps, and DFT finished it. No distortion of lower symmetry was looked for, except any that an order of spins or orbitals brings, so the crystal may be unstable against one.", "The values with spin–orbit coupling rest on a further run, with no atom moved and the spins started along c. All the others leave it out. With Pa to Cm we haven't tested the coupling's effect on the formation energy against measurement, and it can differ much between functionals and between programs.", "The hull is built from a list of measured and predicted phases of these elements, in the same method. Most of those were relaxed by a learned potential and then loosely by DFT, which in a few left the potential's cell as it was.", "In our tests the cohesive energies of Th to Cm missed by up to 1 eV per atom.", "A label such as Li1 counts that element's sites, in the structure's order.", "The formation energy is relative to bcc Li, hcp Mg, α-Np and O₂ molecules.", "Our list of phases has no other structure of this formula, so none was compared.", "A partly filled 5f shell has several states in r²SCAN, and a calculation can end in one that is up to 0.1 eV per atom above the lowest, with another gap and another ranking of the magnetic orders.", "The moments on neptunium are the spins alone, without the orbital moment, which opposes the spin and is usually as large or larger. The real moments on neptunium, and their order, may be quite different, or they may vanish.", "Neptunium has no stable isotope, so this crystal is radioactive.", "r²SCAN can choose the wrong magnetic order, or give one to a crystal that really has none."], "caution": "Some of these results are doubtful; see the notes after them.", "structure": {"cell": {"a": 5.293, "b": 9.464, "c": 5.139, "beta": 106.81}, "sites": [["Li", "2a", 0, 0, 0], ["Li", "4g", 0, 0.3008, 0], ["Mg", "4h", 0, 0.1699, 0.5], ["Np", "2d", 0, 0.5, 0.5], ["O", "4i", 0.2304, 0, 0.7206], ["O", "8j", 0.2415, 0.3308, 0.7365]], "relaxed_in": "r²SCAN", "before_relaxation": {"source": "a calculated one from the Alexandria database", "space_group": "C2/m", "cell": {"a": 5.352, "b": 9.472, "c": 5.238, "beta": 107.88}, "sites": [["Li", "2a", 0, 0, 0], ["Li", "4g", 0, 0.3099, 0], ["Mg", "4h", 0, 0.168, 0.5], ["Np", "2d", 0, 0.5, 0.5], ["O", "4i", 0.2361, 0, 0.7256], ["O", "8j", 0.2409, 0.332, 0.7345]]}}, "values": {"formation_energy_eV_per_atom": -2.736, "energy_above_hull_meV_per_atom": 67, "cohesive_energy_eV_per_atom": 5.2, "band_gap_eV": 1.11, "gap_is_direct": true, "least_direct_gap_eV": 1.11, "density_g_per_cm3": 5.43, "volume_Å3_per_atom": 10.27, "magnetic_order": "ferromagnetic", "kind_of_order_is_decided_in_this_method": false, "net_moment_μB_per_formula_unit": 2.0, "formation_energy_with_spin_orbit_eV_per_atom": -2.751, "band_gap_with_spin_orbit_eV": 1.06, "dimensions_of_bonding": 3, "is_polar": false, "nearest_neighbours_Å": {"Li–O": 2.05, "Np–O": 2.06, "Mg–O": 2.08}, "neighbours": {"Li1": "6 O (2 at 2.14 and 4 at 2.28 Å) [LiO₆ octahedron]", "Li2": "6 O (2 at 2.05, 2 at 2.13 and 2 at 2.54 Å) [LiO₆ octahedron, uneven bonds, angles 83 to 105°]", "Mg": "6 O (2 at 2.08, 2 at 2.13 and 2 at 2.14 Å) [MgO₆ octahedron, angles 82 to 95°]", "Np": "6 O (2 at 2.06 and 4 at 2.19 Å) [NpO₆ octahedron, angles 85 to 95°]", "O1": "1 Np at 2.06 Å, 2 Mg at 2.14 Å and 3 Li (1 at 2.14 and 2 at 2.54 Å)", "O2": "3 Li (1 at 2.05, 1 at 2.13 and 1 at 2.28 Å), 2 Mg at 2.08 and 2.13 Å and 1 Np at 2.19 Å"}, "shortest_distances_of_other_pairs_Å": {"Li–Li": 2.82, "Li–Mg": 2.85, "Mg–Mg": 3.05, "Mg–Np": 3.1, "Li–Np": 3.11}, "lowest_mixture_of_other_formulas": [{"formula": "Li6NpO6", "space_group": "R-3m", "share_of_atoms": 0.542, "formation_energy_eV_per_atom": -2.495, "structure_is_by_analogy": true}, {"formula": "MgO", "space_group": "Fm-3m", "share_of_atoms": 0.333, "formation_energy_eV_per_atom": -2.973, "structure_is_from": "the Materials Project"}, {"formula": "NpO2", "space_group": "Fm-3m", "share_of_atoms": 0.125, "formation_energy_eV_per_atom": -3.689, "structure_is_from": "the Materials Project"}], "energy_above_that_mixture_meV_per_atom": 67}, "notes_on_the_results": {"notes": ["The lowest orders that were compared lie within 1 meV per magnetic atom of each other, so in this method the crystal would order only below about 10 K, if at all, unless other pairs of spins couple more strongly.", "Through its 6 O, each Li shares edges with 6 Li, 4 Mg and 2 Np, and corners with 4 Mg and 2 Np. Through its 6 O, Mg shares edges with 6 Li, 3 Mg and 3 Np, and corners with 6 Li. Through its 6 O, Np shares edges with 6 Li and 6 Mg, and corners with 6 Li.", "The magnetic order is undecided, since the lowest states are too close to rank with confidence.", "The gap depends on the order: in r²SCAN and on the same k-points, another state, with opposed spins and no net moment, has a gap that is 0.06 eV wider.", "The band gap is direct, at a point near k = (0, 0, 0.25). Both edges of the gap belong to the majority spin. The valence bands are as high at a point near k = (0.12, 0, 0.28), to within 0.01 eV. The conduction bands are as low at Γ, to within 0.01 eV. r²SCAN puts the filled 5f levels of neptunium too high and the empty ones too low, so the real gap may be much wider than r²SCAN's, as it was by 1.5 to 2 eV in our tests of three dioxides. Here k is in the reciprocal axes of the conventional cell."]}, "run_times": {"relaxation_and_ground_state": ["The learned potential PET-OMat, first guess at the structure, which DFT may not use (12 atoms): 9 s on 4 vCPUs (AMD EPYC).", "r²SCAN single point, 8 runs: from 5 s (12 atoms, 80 k-points, light settings) to 88 s (12 atoms, 80 k-points, spin-polarised) on 4 vCPUs (Intel Xeon), summing to 5.8 min.", "r²SCAN single point, 10 runs (spin-polarised): from 22 s (24 atoms, 40 k-points, light settings) to 84 s (24 atoms, 48 k-points, light settings) on 16 vCPUs (Intel Xeon), summing to 7.4 min.", "r²SCAN relaxation (12 atoms, 80 k-points, spin-polarised, 13 steps): 1.7 min on 16 vCPUs (Intel Xeon).", "r²SCAN single point with band energies, 2 runs (12 atoms, 288 k-points, spin-polarised): 56 s (bands at 152 k-points) and 66 s (bands at 50 k-points) on 16 vCPUs (Intel Xeon).", "r²SCAN single point with band energies (12 atoms, 60 k-points, bands at 17 k-points, spin-polarised): 42 s on 4 vCPUs (Intel Xeon).", "r²SCAN+SOC single point with band energies (12 atoms, 60 k-points, bands at 17 k-points): 35 s on 16 vCPUs (Intel Xeon).", "Together these used 3.6 vCPU-hours."]}}